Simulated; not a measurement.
{"formula": "Fe2MnGa", "space_group": "I4/mmm", "property": "altermagnetism and spin splitting", "method": {"name": "r²SCAN", "program": "dft", "known_error": "Its classing of a given order agreed with a second analysis for all 137 antiferromagnets in our tests, so it is as sure as the calculated order and structure."}, "notes": ["These values belong to the calculated collinear order, which may well not be the real one, and another order would have others.", "The remaining notes are on the crystal's structure and ground state.", "r²SCAN puts the magnetic metals Cr, Fe and Co too low in energy beside many of their compounds, so one that has been made can seem unstable, most of all where that element is among its competing phases.", "r²SCAN can give a metal moments that are too large, or that the real one lacks, and can choose the wrong order."], "caution": "The crystal's structure or ground state is in some doubt; see the notes after the results.", "structure": {"cell": {"a": 3.628, "c": 7.751}, "sites": [["Fe", "4d", 0, 0.5, 0.25], ["Mn", "2a", 0, 0, 0], ["Ga", "2b", 0, 0, 0.5]], "relaxed_in": "r²SCAN", "starting_structure": "a calculated one from the Materials Project"}, "values": {"is_altermagnet": false, "largest_spin_moment_within_a_sphere_μB": 3.5}, "ground_state": {"method": "r²SCAN", "program": "dft", "energy_above_hull_meV_per_atom": 88, "magnetic_order": "antiferromagnetic", "kind_of_order_is_decided_in_this_method": false}, "notes_on_the_results": {"notes": ["In the calculated order, spins are parallel out to 2.57 Å, and opposed in half of the Fe–Mn pairs at 2.65 Å and in none of the Fe–Fe pairs at 3.63 Å. The real crystal's pattern can be another.", "It isn't an altermagnet, since a translation takes one spin's atoms to the other's, which makes the two spins' bands the same at every k-point. None of the orders that were searched is one.", "The remaining notes are on the crystal's structure and ground state.", "The crystal's relaxation began in space group Fm-3m with 4 atoms in the primitive cell, and didn't keep that symmetry.", "The magnetic order is undecided, since a start with parallel spins from this structure ends lower.", "Relaxed from the crystal's structure, a start with parallel spins ends as low or lower, so the magnetic order is in doubt."]}}